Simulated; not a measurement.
{"formula": "Er3Ni6Al2", "space_group": "Im-3m", "property": "optical response and colour of a metal", "method": {"name": "r²SCAN", "program": "our DFT code", "known_error": "In our tests on 21 metals, its reflectance near 633 nm missed the measured one by 4 percentage points in the median, but by 19 to 28 in copper, TiN and AuAl₂, and in an earlier test by 38 in VN."}, "notes": ["The spectrum is that of independent particles, without local fields or spin–orbit coupling. The free electrons' damping isn't calculated, but taken as 0.1 eV. The transitions between bands are smeared by 0.1 eV, and their lifetimes, which would smooth peaks and dips, are left out.", "A reflectance is a flat surface's at normal incidence, and the colour is that of its mirror reflection in daylight. They and ε are means over polarisations. The film is free-standing and has that mean ε, and the sunlight is AM1.5G. The sphere is far smaller than the wavelength, and a value for a range is a mean over photon energy.", "The 4f electrons of Er are held in the core, so every transition from or to them is missing.", "The lowest plasmon is taken as the first energy at which ε₁ rises through zero with an ε₂ under 2, or under 5 if that zero is sharp. The strongest peak of energy loss can lie far higher. Over 8 eV ε₁ often grazes zero, so the plasmon can be many eV wide, and another zero could have counted. Its energy hasn't been tested against measurement.", "The remaining notes are on the crystal's structure and ground state.", "Er is calculated as trivalent, with its 4f electrons held in the core, so their moment and levels are left out. Its PAW file is pslibrary's, regenerated with an added f projector that was set by agreement with VASP."], "values": {"unscreened_plasma_energy_of_free_electrons_eV": 2.38, "lowest_plasmon_eV": 14.11, "interband_onset_eV": null, "reflectance_percent": {"450 nm": 53, "550 nm": 66, "633 nm": 68, "650 nm": 66}, "permittivity_at_633_nm": {"ε1": -11, "ε2": 35}, "interband_ε2": {"0.5 eV": 87, "0.75 eV": 65, "1 eV": 36, "1.25 eV": 25, "1.5 eV": 24, "2 eV": 31, "3 eV": 9.6, "5 eV": 6.3}, "plasmonic_quality_−ε1/ε2_at_633_nm": 0.32, "colour_CIELAB": {"L*": 85, "a*": -2, "b*": 11, "C*": 11}, "sunlight_absorbed_by_an_opaque_piece_percent": 39, "daylight_through_a_10_nm_film_percent": 21, "absorption_of_a_small_sphere_in_water_um2_per_um3": {"400 to 700 nm": 18, "700 to 1350 nm": 4.8}, "mean_interband_ε2_from_800_to_2500_nm": 45}, "structure": {"cell": {"a": 8.799}, "sites": [["Er", "12e", 0.2942, 0, 0], ["Ni", "24h", 0, 0.3344, 0.3344], ["Al", "8c", 0.25, 0.25, 0.25]], "relaxed_in": "r²SCAN", "starting_structure": "a calculated one from the Materials Project"}, "ground_state": {"method": "r²SCAN", "program": "our DFT code", "energy_above_hull_meV_per_atom": 0, "magnetic_order_without_4f_moments": "none"}, "notes_on_the_results": {"notes": ["The mean ε₁ first rises through zero at 0.35 eV, but with an ε₂ of 98 that is too damped to count as a plasmon. The lowest zero that is sharp, or has little loss, is the plasmon at 14.11 eV.", "Up to 8 eV, the mean ε₂ of the transitions between bands has a local peak of 38 at 1.8 eV. It is already over 1 at 0.3 eV, the lowest energy that is looked at, so no onset is given. A clear window, in which it stays under 1 just above the plasmon, is looked for only where the plasmon lies under 5 eV.", "The absorption of a small sphere of it in water has no strong, clear peak between 0.5 and 5 eV, but rises to 80 μm² per μm³ by 5 eV. The sphere's plasmon needs ε₁ near −3.5 and a small ε₂."]}, "run_times": {"this_property": ["Our DFT code, r²SCAN single point with independent-particle optics (22 atoms, 6×6×6 k-mesh, 341 bands, k·p interpolation between the k-points): 2.8 min on 4 vCPUs (AMD EPYC)."]}}